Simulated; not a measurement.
{"formula": "Ba3Sn2", "space_group": "P4_32_12", "property": "Seebeck coefficient against doping and temperature", "of": {"carriers": "holes"}, "method": {"name": "Boltzmann equation at a constant relaxation time, on HSE06's bands with spin–orbit coupling, as our own script fitted them to its levels and r²SCAN's", "program": "The DFT code and BoltzTraP2 26.3.1", "known_error": "In our tests on 16 doped crystals with gaps under 1 eV in r²SCAN, it missed 66 measured coefficients by 20 μV/K in the median, and nine in ten by under 70. Our checks add no k-points between the lines that a note describes, so a value can occasionally be off by several times what they show, above all where many bands cross near an edge, as in a supercell."}, "notes": ["The undoped values hang on the gap, and the coefficient above all on the assumption that electrons and holes have the same relaxation time. At 300 K they hold only for a perfect crystal, since a real one's defects can outnumber so few carriers.", "Each mass is that of one parabolic band with as many holes and the same conductivity or Seebeck coefficient. Those are of the holes alone, and count the undoped crystal's own among them.", "The values without an axis are for grains of all orientations side by side.", "While one sign of carrier conducts, the coefficient depends on how the relaxation time changes with energy, and not on its length. The second set of values has scattering in proportion to the density of states, which in doped crystals missed measurements by more, nearly always falling short, and sometimes had the wrong sign.", "The highest power factor is sought among the dopings of 10¹⁷ to 10²¹ per cm³ that give the coefficient the carriers' own sign, and leave the Fermi level within 0.5 eV of the gap.", "Doping only moves the Fermi level in the static crystal's bands, which is crude at 10²¹ per cm³. Phonon drag and polarons are left out, and whether the crystal can be so doped or so heated isn't calculated."], "structure": {"cell": {"a": 6.68, "c": 18.021}, "sites": [["Ba", "4a", 0.1765, 0.1765, 0], ["Ba", "8b", 0.0834, 0.3411, 0.386], ["Sn", "8b", 0.0851, 0.1723, 0.7974]], "relaxed_in": "r²SCAN", "starting_structure": "a calculated one from the Materials Project"}, "values": {"net_doping_per_cm3": [1e+18, 1e+19, 1e+20, 1e+21], "seebeck_coefficient_microvolt_per_K": {"300 K": [636, 438, 247, 78], "600 K": [395, 509, 317, 124], "900 K": [-109, 120, 339, 157]}, "seebeck_coefficient_with_scattering_by_density_of_states_microvolt_per_K": {"300 K": [541, 344, 160, 47], "600 K": [146, 454, 269, 103], "900 K": [-246, -63, 297, 138]}, "seebeck_coefficient_by_axis_microvolt_per_K": {"a": {"300 K": [640, 443, 253, 87], "600 K": [401, 518, 325, 134], "900 K": [-93, 137, 348, 165]}, "c": {"300 K": [627, 430, 237, 59], "600 K": [379, 490, 298, 100], "900 K": [-147, null, 317, 134]}}, "conductivity_over_relaxation_time_1e18_per_ohm_m_s": {"300 K": [0.015, 0.14, 1.3, 8.9], "600 K": [0.012, 0.087, 0.84, 6.6], "900 K": [0.14, 0.15, 0.63, 5.2]}, "conductivity_over_relaxation_time_by_axis_1e18_per_ohm_m_s": {"a": {"300 K": [0.014, 0.14, 1.3, 9.3], "600 K": [0.013, 0.091, 0.88, 7.2], "900 K": [0.15, 0.16, 0.69, 5.8]}, "c": {"300 K": [0.015, 0.15, 1.4, 8.1], "600 K": [0.011, 0.079, 0.76, 5.4], "900 K": [0.13, 0.13, 0.52, 4.0]}}, "undoped_seebeck_coefficient_microvolt_per_K": {"300 K": -406, "600 K": -222, "900 K": -135}, "undoped_seebeck_coefficient_with_scattering_by_density_of_states_microvolt_per_K": {"300 K": -699, "600 K": -418, "900 K": -262}, "undoped_seebeck_coefficient_by_axis_microvolt_per_K": {"a": {"300 K": -458, "600 K": -218, "900 K": -119}, "c": {"300 K": -284, "600 K": -231, "900 K": -171}}, "undoped_conductivity_over_relaxation_time_1e18_per_ohm_m_s": {"300 K": 4.8e-06, "600 K": 0.011, "900 K": 0.15}, "undoped_conductivity_over_relaxation_time_by_axis_1e18_per_ohm_m_s": {"a": {"300 K": 5.1e-06, "600 K": 0.011, "900 K": 0.15}, "c": {"300 K": 4.3e-06, "600 K": 0.0096, "900 K": 0.13}}, "undoped_carriers_of_each_sign_per_cm3": {"300 K": 110000000000000.0, "600 K": 4.1e+17, "900 K": 8.3e+18}, "fermi_level_below_the_valence_band_top_eV": {"300 K": [-0.13, -0.07, 0.0, 0.08], "600 K": [-0.32, -0.21, -0.08, 0.06], "900 K": [-0.37, -0.33, -0.18, 0.02]}, "conductivity_mass_in_electron_masses": {"300 K": [1.9, 2.0, 2.1, 3.2], "600 K": [3.2, 3.3, 3.3, 4.3], "900 K": [4.5, 4.5, 4.5, 5.4]}, "seebeck_mass_in_electron_masses": {"300 K": [3.0, 3.0, 3.1, 2.7], "600 K": [2.7, 2.7, 2.7, 2.4], "900 K": [2.4, 2.4, 2.4, 2.2]}, "highest_power_factor_over_relaxation_time_1e10_W_per_m_K2_s": {"300 K": 9.6, "600 K": 12, "900 K": 14}, "doping_at_that_power_factor_per_cm3": {"300 K": 3e+20, "600 K": 4e+20, "900 K": 7e+20}, "seebeck_coefficient_at_that_power_factor_microvolt_per_K": {"300 K": 171, "600 K": 191, "900 K": 192}, "gap_of_these_bands_eV": 0.71}, "ground_state": {"method": "r²SCAN", "program": "dft", "energy_above_hull_meV_per_atom": 0, "magnetic_order": "none"}, "notes_on_the_results": {"notes": ["The bands are r²SCAN's, corrected by a fit to HSE06's own levels at 33 k-points. Near the edges the fit misses a point that is left out of it by about 5 meV, on average.", "The bands have a gap of 0.71 eV.", "The sums count the calculated bands' states within 1.2 eV of the band edges, with BoltzTraP2's limit on the Fermi function's argument (fd._FD_XMAX) set to 60. For the second set, our script finds the mean squared velocity at each energy in bins of 0.005 meV, on up to eight randomly shifted k-meshes.", "BoltzTraP2 interpolated the bands from 567 k-points that symmetry leaves distinct, and misses further points near the edges by about 1 meV. The crystal's lattice planes lie up to 18.0 Å apart, so each k-point near a band edge was put on a line of 16 across the zone, at right angles to those planes. As a check, the sums were repeated with lines of half as many, and with a Fourier series that is smoother from one line to the next, each time with other random shifts. That changes the given tables of Seebeck coefficients and conductivities by 4% or less, with a coefficient's size taken as at least 86 μV/K and at most 500. Any that it changes by over 5%, or doesn't give, is null, as is an axis's coefficient wherever its conductivity is. So is any mass or power factor that rests on one, or itself changes by over 10%, or whose best doping isn't settled.", "The undoped crystal's own electrons and holes change the coefficient by 10 μV/K or more up to 10¹⁸ per cm³ at 600 K and up to 10²⁰ at 900 K, and the second set's often at heavier doping and lower temperature too. Those values, of which some even have their sign reversed, hang on the gap, and on giving electrons and holes the same relaxation time.", "The remaining notes are on the crystal's structure and ground state.", "At its size, the gap in r²SCAN is typically 20 to 40% too narrow, by our tests, and can be under half the real one."]}, "run_times": {"this_property": ["r²SCAN+SOC single point with band energies, 7 runs (20 atoms, 32 k-points): from 44 s (bands at 4 k-points) to 2.2 min (bands at 39 k-points) on 16 vCPUs (AMD EPYC), summing to 10 min.", "Gaussian-process model of a hybrid's correction to the bands, 3 runs: 1 to 2 s each on 4 vCPUs (Intel Xeon), summing to 4 s.", "HSE06+SOC single point with band energies, 5 runs (20 atoms, 9 k-points, bands at 6 k-points, light settings): 2.8 to 3.9 min each on 32 vCPUs, summing to 17 min.", "r²SCAN+SOC single point with band energies, 8 runs (20 atoms, 32 k-points): from 2.6 min (bands at 56 k-points) to 5.2 min (bands at 57 k-points) on 16 vCPUs (Intel Xeon), summing to 29 min.", "BoltzTraP2, band interpolation and Boltzmann transport, 3 runs (20 atoms, 48 bands): from 22 s (315 irreducible k-points) to 44 s (567 irreducible k-points) on 4 vCPUs (AMD EPYC), summing to 99 s.", "Together these used 20 vCPU-hours."]}}